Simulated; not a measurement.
{"series": "decomposition of an adsorbed fragment, as the reaction changes (crystal: GaAs; face: (001)-β2(2×4); cover of the other sites: none; site: a threefold atom at the trench's edge and the dimer atom that it bears; group's atom: the anion; other atom's group: CH₃)", "what_changes": "the reaction", "about": "These values are gathered from the members' own records, and the series may have further members that aren't given here. A pair of members is compared in the methods that have both. The methods disagree on it if two put it in opposite orders, each by more than any stated margin, and it's otherwise too close to tell if one is within that margin. Signs are counted likewise. A percentage is null where the mean size is within the margin. Agreement between methods doesn't show that they're right.", "quantities": [{"quantity": "the barrier from the lowest earlier minimum on the surface to the saddle, in eV", "methods_and_checks": ["Plane-wave PAW DFT on slabs in the DFT code, with no zero-point terms. A learned potential proposed the structures, r²SCAN+rVV10 converged them, and any other method is a single point on those. This sort of step missed our check against measurements. Against a barrier that we estimated from the measured lifetime of SiH₃ on Si(001) and an assumed prefactor, with zero-point terms added and the lowest of our mechanisms, r²SCAN+rVV10 was 0.34 eV too low (36% of its size). On the same structures the error was 0.34 eV (37%) in HSE06-D3(BJ), 0.53 eV (56%) in rev-vdW-DF2, 0.40 eV (43%) in RPBE. RPBE has no dispersion term, so can put a state that dispersion binds, as it does a large adsorbed molecule, far too high. The methods' agreement is therefore also counted without it."], "members": [{"member": "Al(CH₃)₂* → AlCH₃* + CH₃*, at a threefold atom at the trench's edge and the dimer atom that it bears (Ga–CH₃ and As–Al(CH₃)₂)", "note": "Its own record lists a doubt.", "r²SCAN+rVV10": 1.05, "HSE06-D3(BJ)": 1.12, "rev-vdW-DF2": 1.13, "RPBE": 1.21, "ωB97M-V": 1.09}, {"member": "Ga(CH₃)₂* → GaCH₃* + CH₃*, at a threefold atom at the trench's edge and the dimer atom that it bears (Ga–CH₃ and As–Ga(CH₃)₂)", "note": "Its own record lists a doubt.", "r²SCAN+rVV10": 1.2, "HSE06-D3(BJ)": 1.27, "rev-vdW-DF2": 1.22, "RPBE": 1.32, "ωB97M-V": 1.3}, {"member": "In(CH₃)₂* → InCH₃* + CH₃*, at a threefold atom at the trench's edge and the dimer atom that it bears (Ga–CH₃ and As–In(CH₃)₂)", "note": "Only a part of the step has a saddle."}], "agreement": {"margin": 0.03, "all methods but RPBE": {"on_each_member's_sign": {"agree": 2, "disagree": 0}, "on_each_pair's_order": {"agree": 1, "disagree": 0}}, "all methods": {"on_each_member's_sign": {"agree": 2, "disagree": 0}, "on_each_pair's_order": {"agree": 1, "disagree": 0}}, "HSE06-D3(BJ) against r²SCAN+rVV10": {"on_each_member's_sign": {"agree": 2, "disagree": 0}, "on_each_pair's_order": {"agree": 1, "disagree": 0}, "mean_difference": 0.07, "mean_absolute_difference_as_percent_of_the_mean_size": 6.2, "mean_absolute_difference_in_changes_between_members_as_percent_of_their_mean_size": 0.0}, "rev-vdW-DF2 against r²SCAN+rVV10": {"on_each_member's_sign": {"agree": 2, "disagree": 0}, "on_each_pair's_order": {"agree": 1, "disagree": 0}, "mean_difference": 0.05, "mean_absolute_difference_as_percent_of_the_mean_size": 4.4, "mean_absolute_difference_in_changes_between_members_as_percent_of_their_mean_size": 40.0}, "ωB97M-V against r²SCAN+rVV10": {"on_each_member's_sign": {"agree": 2, "disagree": 0}, "on_each_pair's_order": {"agree": 1, "disagree": 0}, "mean_difference": 0.07, "mean_absolute_difference_as_percent_of_the_mean_size": 6.2, "mean_absolute_difference_in_changes_between_members_as_percent_of_their_mean_size": 40.0}, "RPBE against r²SCAN+rVV10": {"on_each_member's_sign": {"agree": 2, "disagree": 0}, "on_each_pair's_order": {"agree": 1, "disagree": 0}, "mean_difference": 0.14, "mean_absolute_difference_as_percent_of_the_mean_size": 12.4, "mean_absolute_difference_in_changes_between_members_as_percent_of_their_mean_size": 26.7}}}, {"quantity": "the largest rise on the whole way from the reactants to the products, any desorption included, in eV", "methods_and_checks": ["Plane-wave PAW DFT on slabs in the DFT code, with no zero-point terms. A learned potential proposed the structures, r²SCAN+rVV10 converged them, and any other method is a single point on those. This sort of step missed our check against measurements. Against a barrier that we estimated from the measured lifetime of SiH₃ on Si(001) and an assumed prefactor, with zero-point terms added and the lowest of our mechanisms, r²SCAN+rVV10 was 0.34 eV too low (36% of its size). On the same structures the error was 0.34 eV (37%) in HSE06-D3(BJ), 0.53 eV (56%) in rev-vdW-DF2, 0.40 eV (43%) in RPBE. RPBE has no dispersion term, so can put a state that dispersion binds, as it does a large adsorbed molecule, far too high. The methods' agreement is therefore also counted without it."], "members": [{"member": "Al(CH₃)₂* → AlCH₃* + CH₃*, at a threefold atom at the trench's edge and the dimer atom that it bears (Ga–CH₃ and As–Al(CH₃)₂)", "note": "Its own record lists a doubt.", "r²SCAN+rVV10": 1.05, "HSE06-D3(BJ)": 1.12, "rev-vdW-DF2": 1.13, "RPBE": 1.21, "ωB97M-V": 1.09}, {"member": "Ga(CH₃)₂* → GaCH₃* + CH₃*, at a threefold atom at the trench's edge and the dimer atom that it bears (Ga–CH₃ and As–Ga(CH₃)₂)", "note": "Its own record lists a doubt.", "r²SCAN+rVV10": 1.2, "HSE06-D3(BJ)": 1.27, "rev-vdW-DF2": 1.22, "RPBE": 1.32, "ωB97M-V": 1.3}, {"member": "In(CH₃)₂* → InCH₃* + CH₃*, at a threefold atom at the trench's edge and the dimer atom that it bears (Ga–CH₃ and As–In(CH₃)₂)", "note": "Only a part of the step has a saddle."}], "agreement": {"margin": 0.03, "all methods but RPBE": {"on_each_member's_sign": {"agree": 2, "disagree": 0}, "on_each_pair's_order": {"agree": 1, "disagree": 0}}, "all methods": {"on_each_member's_sign": {"agree": 2, "disagree": 0}, "on_each_pair's_order": {"agree": 1, "disagree": 0}}, "HSE06-D3(BJ) against r²SCAN+rVV10": {"on_each_member's_sign": {"agree": 2, "disagree": 0}, "on_each_pair's_order": {"agree": 1, "disagree": 0}, "mean_difference": 0.07, "mean_absolute_difference_as_percent_of_the_mean_size": 6.2, "mean_absolute_difference_in_changes_between_members_as_percent_of_their_mean_size": 0.0}, "rev-vdW-DF2 against r²SCAN+rVV10": {"on_each_member's_sign": {"agree": 2, "disagree": 0}, "on_each_pair's_order": {"agree": 1, "disagree": 0}, "mean_difference": 0.05, "mean_absolute_difference_as_percent_of_the_mean_size": 4.4, "mean_absolute_difference_in_changes_between_members_as_percent_of_their_mean_size": 40.0}, "ωB97M-V against r²SCAN+rVV10": {"on_each_member's_sign": {"agree": 2, "disagree": 0}, "on_each_pair's_order": {"agree": 1, "disagree": 0}, "mean_difference": 0.07, "mean_absolute_difference_as_percent_of_the_mean_size": 6.2, "mean_absolute_difference_in_changes_between_members_as_percent_of_their_mean_size": 40.0}, "RPBE against r²SCAN+rVV10": {"on_each_member's_sign": {"agree": 2, "disagree": 0}, "on_each_pair's_order": {"agree": 1, "disagree": 0}, "mean_difference": 0.14, "mean_absolute_difference_as_percent_of_the_mean_size": 12.4, "mean_absolute_difference_in_changes_between_members_as_percent_of_their_mean_size": 26.7}}}, {"quantity": "the reaction energy, in eV", "methods_and_checks": ["Plane-wave PAW DFT on slabs in the DFT code, with no zero-point terms. A learned potential proposed the structures, r²SCAN+rVV10 converged them, and any other method is a single point on those. This sort of step missed our check against measurements. Against a barrier that we estimated from the measured lifetime of SiH₃ on Si(001) and an assumed prefactor, with zero-point terms added and the lowest of our mechanisms, r²SCAN+rVV10 was 0.34 eV too low (36% of its size). On the same structures the error was 0.34 eV (37%) in HSE06-D3(BJ), 0.53 eV (56%) in rev-vdW-DF2, 0.40 eV (43%) in RPBE. RPBE has no dispersion term, so can put a state that dispersion binds, as it does a large adsorbed molecule, far too high. The methods' agreement is therefore also counted without it."], "members": [{"member": "Al(CH₃)₂* → AlCH₃* + CH₃*, at a threefold atom at the trench's edge and the dimer atom that it bears (Ga–CH₃ and As–Al(CH₃)₂)", "note": "Its own record lists a doubt.", "r²SCAN+rVV10": 0.2, "HSE06-D3(BJ)": 0.17, "rev-vdW-DF2": 0.26, "RPBE": 0.33, "ωB97M-V": 0.14}, {"member": "Ga(CH₃)₂* → GaCH₃* + CH₃*, at a threefold atom at the trench's edge and the dimer atom that it bears (Ga–CH₃ and As–Ga(CH₃)₂)", "note": "Its own record lists a doubt.", "r²SCAN+rVV10": -0.2, "HSE06-D3(BJ)": -0.26, "rev-vdW-DF2": -0.12, "RPBE": -0.09, "ωB97M-V": -0.12}, {"member": "In(CH₃)₂* → InCH₃* + CH₃*, at a threefold atom at the trench's edge and the dimer atom that it bears (Ga–CH₃ and As–In(CH₃)₂)", "note": "Its own record lists a doubt.", "r²SCAN+rVV10": -0.19, "HSE06-D3(BJ)": -0.22, "rev-vdW-DF2": -0.13, "RPBE": -0.02}], "agreement": {"margin": 0.03, "all methods but RPBE": {"on_each_member's_sign": {"agree": 3, "disagree": 0}, "on_each_pair's_order": {"agree": 2, "disagree": 0, "too_close_to_tell": 1}}, "all methods": {"on_each_member's_sign": {"agree": 2, "disagree": 0, "too_close_to_tell": 1}, "on_each_pair's_order": {"agree": 2, "disagree": 0, "too_close_to_tell": 1}}, "HSE06-D3(BJ) against r²SCAN+rVV10": {"on_each_member's_sign": {"agree": 3, "disagree": 0}, "on_each_pair's_order": {"agree": 2, "disagree": 0, "too_close_to_tell": 1}, "mean_difference": -0.04, "mean_absolute_difference_as_percent_of_the_mean_size": 20.3, "mean_absolute_difference_in_changes_between_members_as_percent_of_their_mean_size": 7.5}, "rev-vdW-DF2 against r²SCAN+rVV10": {"on_each_member's_sign": {"agree": 3, "disagree": 0}, "on_each_pair's_order": {"agree": 2, "disagree": 0, "too_close_to_tell": 1}, "mean_difference": 0.0667, "mean_absolute_difference_as_percent_of_the_mean_size": 33.9, "mean_absolute_difference_in_changes_between_members_as_percent_of_their_mean_size": 5.0}, "ωB97M-V against r²SCAN+rVV10": {"on_each_member's_sign": {"agree": 2, "disagree": 0}, "on_each_pair's_order": {"agree": 1, "disagree": 0}, "mean_difference": 0.01, "mean_absolute_difference_as_percent_of_the_mean_size": 35.0, "mean_absolute_difference_in_changes_between_members_as_percent_of_their_mean_size": 35.0}, "RPBE against r²SCAN+rVV10": {"on_each_member's_sign": {"agree": 2, "disagree": 0, "too_close_to_tell": 1}, "on_each_pair's_order": {"agree": 2, "disagree": 0, "too_close_to_tell": 1}, "mean_difference": 0.137, "mean_absolute_difference_as_percent_of_the_mean_size": 69.5, "mean_absolute_difference_in_changes_between_members_as_percent_of_their_mean_size": 15.0}}}]}